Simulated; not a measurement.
{"formula": "BiRhSe", "space_group": "P2_13", "property": "point defect", "of": {"defect": "Sb on Se's site"}, "method": {"name": "HSE06 supercell at one k-point, with the atoms held where r²SCAN left them after a search in PBEsol, and corrected for its size", "program": "VASP 6.6.1, with our DFT code for the band gap and the permittivities, our DFT code for the step to the valence-band top, and pydefect 0.10.1 for the correction", "known_error": "Only two deep acceptors' levels were checked, which were 0.06 and 0.13 eV deeper than measured. Any check of this hybrid's levels against measurement, here or in the notes, used r²SCAN's step from the supercell's highest filled level to the valence-band top. None was repeated with the hybrid's own step, which is used here. That step is calculated in our DFT code, and is taken to be the same in VASP."}, "notes": ["Only the nearest neighbours are listed, so longer bonds may be left out.", "The remaining notes are on the crystal's structure and ground state.", "The ground state's two gaps alone don't show whether spin–orbit coupling has inverted the bands.", "Without spin–orbit coupling, the gap in r²SCAN of a compound of Pb, Bi or Po can be far wider than the real one, as it is in PbTe and Bi₂Te₃.", "With spin–orbit coupling a gap in r²SCAN is usually too narrow, unless the bands are inverted, so it needn't be nearer the real one than the gap without."], "caution": "Some of these results are doubtful; see the notes after them.", "structure": {"cell": {"a": 6.34}, "sites": [["Bi", "4a", 0.3709, 0.3709, 0.3709], ["Rh", "4a", 0.0127, 0.0127, 0.0127], ["Se", "4a", 0.6219, 0.6219, 0.6219]], "relaxed_in": "r²SCAN", "starting_structure": "a calculated one from the Materials Project"}, "values": {"host_band_gap_eV": 0.7, "stable_charges": [0, -1], "transition_levels": [{"charges": "0/-1", "above_valence_band_eV": null, "below_conduction_band_eV": null}]}, "ground_state": {"method": "r²SCAN", "program": "our DFT code", "energy_above_hull_meV_per_atom": 0, "magnetic_order": "none"}, "notes_on_the_results": {"notes": ["Charges from +1 to −1 were calculated, in a supercell of 48 atoms whose images lie 11.0 Å apart. There, at one k-point, VASP relaxed six defect structures with PBEsol, and then, with r²SCAN, the best at each charge that the defect held. A relaxation stops, often at its first step in the second functional, once it is predicted to gain under 4 meV more in the first or 8 meV in the second, and that gain is counted. One that runs out of steps may have up to 50 meV left. The size correction (after Kumagai and Oba) uses a static permittivity of 35.", "VASP then ran HSE06 on two of the defect's structures and on the perfect cell, with the atoms held. Those are the states that were stable in r²SCAN or might become so, and the hybrid hasn't tested any other charge. The valence-band top is the perfect cell's highest level, moved by HSE06's own step from its k-point to the true top, and the gap of 0.7 eV is HSE06's by our DFT code. These values leave out spin–orbit coupling, which narrows the ground state's gap by 0.11 eV. The step from the perfect cell's highest filled level to the valence-band top is 0.31 eV, by two HSE06 runs in our DFT code on r²SCAN's structures: the perfect supercell at its one k-point, and the crystal's own cell on a k-mesh. Having only one k-point shifts that level, usually downwards through the exact exchange, and counting the step from it cancels that error.", "A carrier that is widely spread in r²SCAN isn't shown to be localised in the hybrid. In so small a cell its exchange with itself and the size correction then make its level too deep, so that isn't settled. In our tests such acceptors came out 0.15 to 0.35 eV deeper than measured.", "As the Fermi level rises through the gap, the defect's charge goes from 0 to −1. (0/−1) isn't settled, and came out 0.08 eV above the valence-band top and 0.62 eV below the conduction-band bottom. No positive state was found to be stable in the gap.", "Counting from the valence-band top, the study from r²SCAN's energies, in the same gap, has (0/−1) shallow, under 0.01 eV from its own band's edge by a hydrogen-like model.", "At a charge of −1, it has 3 Rh at 2.60 Å and 1 Bi at 2.83 Å, where Se had 3 Rh at 2.56 Å and 1 Bi at 2.76 Å. At a charge of 0, with one unpaired electron and 34% of the atoms' spin on one Bi, one Sb, two Rh and one Se, it has 3 Rh at 2.60 to 2.64 Å and 1 Bi at 2.87 Å, where Se had 3 Rh at 2.56 Å and 1 Bi at 2.76 Å."]}, "run_times": {"this_property": ["Our DFT code, HSE06 single point with band energies (12 atoms, 54 k-points, bands at 4 k-points): 3.2 min on 16 vCPUs (Intel Xeon).", "Our DFT code, HSE06 single point (12 atoms, 54 k-points): 29 s on 16 vCPUs (Intel Xeon).", "Our DFT code, r²SCAN single point with band energies (12 atoms, 5×5×5 k-mesh, bands at 4 k-points): 16 s on 4 vCPUs (Intel Xeon).", "Our DFT code, r²SCAN DFPT Γ-point phonons, permittivity and Born charges with their ground state (12 atoms, 250 k-points, 360-point k-mesh for the field's response in a reduced basis): 33 min on 16 vCPUs (Intel Xeon).", "pydefect, finite-size charge corrections, 6 runs: 2 to 3 s each on 4 vCPUs (AMD EPYC), summing to 13 s.", "Its runs, timed or not, include those on the perfect crystal, and the semilocal search for the defect's structures."]}}